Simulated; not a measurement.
{"formula": "MgAl2O4", "space_group": "Fd-3m", "property": "sound speeds, the Debye temperature, and rough estimates of the thermal conductivity", "method": {"name": "Christoffel's equation for sound, starting from the crystal as relaxed in vdW-DF-cx", "program": "VASP 6.6.1", "run_in": "vdW-DF-cx", "by_quantity": ["Debye temperature, longitudinal speed of sound, transverse speed of sound: vdW-DF-cx, from the elastic constants"], "in_general": "The elastic constants, from strained cells in the ground state's own method, give the speeds and the Debye temperature. Cahill's model gives the conductivity of a glass, and Slack's formula a rough one for the crystal, with no scattering calculated and the anharmonicity guessed from Poisson's ratio. In our test on 51 measured crystals, with r²SCAN's elastic constants, Slack's was typically off by a factor of 2.6, either way. The ground state's own program gives the stresses. Our own scripts fit the elastic constants to them, and apply the published formulas."}, "values": {"longitudinal_sound_speed_of_a_polycrystal_in_km/s": 9.5, "shear_sound_speed_of_a_polycrystal_in_km/s": 5.26, "Debye_mean_of_the_sound_speeds_in_km/s": 5.77, "highest_sound_speed_in_any_direction_in_km/s": 10.35, "lowest_sound_speed_in_any_direction_in_km/s": 3.98, "acoustic_impedance_of_a_polycrystal_in_MRayl": 33.4, "Debye_temperature_from_the_elastic_constants_in_K": 809, "least_lattice_thermal_conductivity_at_300_K_by_Cahill's_model_in_W/(m_K)": 1.63, "lattice_thermal_conductivity_at_300_K_by_Slack's_formula_in_W/(m_K)": 15.2}, "structure": {"origin_choice": 2, "cell": {"a": 8.126}, "sites": [["Mg", "8a", 0.125, 0.125, 0.125], ["Al", "16d", 0.5, 0.5, 0.5], ["O", "32e", 0.2635, 0.2635, 0.2635]], "relaxed_in": "vdW-DF-cx", "starting_structure": "a measured one from the Crystallography Open Database"}, "notes_on_the_results": {"notes": ["Sound, from the elastic constants by VASP's vdW-DF-cx: in a polycrystal 9.50 km/s lengthwise and 5.26 in shear, from a bulk modulus of 187 GPa, a shear modulus of 97.6 GPa and a density of 3.52 g/cm³. Its acoustic impedance is 33.4 MRayl.", "The three waves' speeds in km/s are 8.62, 6.35 and 6.35 along a. Over all directions they range from 3.98 to 10.35.", "Debye temperature: 809 K, from a mean speed of 5.77 km/s, which is over the single crystal's directions and weights the slowest waves most.", "Cahill's model gives 1.63 W/(m K) at 300 K for the conductivity that its lattice would have as a glass, which is roughly the least that it could have.", "Slack's formula gives 15 W/(m K) at 300 K, for 14 atoms in the primitive cell and a Grüneisen parameter of 1.65, which is only guessed from Poisson's ratio, 0.28. No scattering of phonons was calculated."]}, "run_times": {"this_calculation": ["The learned potential PET-OMat, finite-difference Hessian to precondition DFT's relaxation, 3 runs (14 atoms): 7 to 10 s each on 4 vCPUs (AMD EPYC), summing to 25 s.", "VASP, vdW-DF-cx relaxation in a fixed cell for the elastic constants, 3 runs (14 atoms, 5×5×5 k-mesh): from 38 s (2 steps) to 2.0 min (3 steps) on 16 vCPUs, summing to 4.0 min.", "Together these used 65 vCPU-minutes."]}}